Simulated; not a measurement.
{"formula": "MgMnAs2O7", "space_group": "P2_1/c", "property": "orbital make-up of the electronic states", "method": {"name": "r²SCAN+U (U = 1.7 eV on Mn), with Löwdin's projections of the states", "program": "our DFT code", "known_error": "In our tests on eleven compounds of Cr to Ni, VASP's U, which acts on other orbitals than our DFT code's, gave the d states 1 to 9 points more of the valence edge, in one made the lowest empty state another band's, and moved the d states' centre up by up to 0.4 eV and the anion's p down by up to 0.6 in the five where those were compared, while another choice of orbitals often changes a share by 10 to 60% of itself."}, "notes": ["Our DFT code projects the states on free atoms' orbitals, made orthogonal by Löwdin's method, and our own script averages over energy, so counts and shares are approximate.", "A shell's centre is the mean energy of the middle 80% of its filled states, over all its element's atoms, and its marks are the means around their 10% and 90% points. Its count includes its share of the bonds, so a formally empty shell has one too.", "What a shell has below the lowest energy that is counted, as in the 2s bands of N, O and F, is left out, so its count can be short.", "Energies are from the valence-band top, and states are counted down to −12 eV, or −17 for As 4s. A shell may have gaps between its marks, so its centre is a mean and needn't be a level. Weight in a distant band can pull a mark far out, and the centre too.", "The U lowers the filled states of the shell that it acts on and raises the empty ones, so these figures depend on its size.", "The shares of the highest filled and the lowest empty state are means over any states that are degenerate with them. Those within 0.3 eV can differ, since a flatter band nearby can outweigh that state.", "The remaining notes are on the crystal's structure and ground state.", "In our tests on oxides of divalent Mn or Ni, the gap in r²SCAN with a U was mostly too narrow, by up to 1.8 eV.", "r²SCAN+U can choose the wrong magnetic order, or give one to a crystal that really has none."], "caution": "Some of these results are doubtful; see the notes after them.", "values": {"filled_shells": {"Mn 3d": {"electrons_per_atom": 5.1, "centre_eV": -2.17, "lower_mark_eV": -4.6, "upper_mark_eV": -0.4}, "As 4s": {"electrons_per_atom": 0.5, "centre_eV": -9.95, "lower_mark_eV": -11.4, "upper_mark_eV": -7.2}, "As 4p": {"electrons_per_atom": 1.2, "centre_eV": -6.15, "lower_mark_eV": -8.6, "upper_mark_eV": -3.7}, "O 2p": {"electrons_per_atom": 5.1, "centre_eV": -3.76, "lower_mark_eV": -7.3, "upper_mark_eV": -1.8}}, "shares_within_0.3_eV_of_the_valence_band_top_percent": {"Mn 3d": 55, "O 2p": 40, "As 4p": 1, "the rest": 4}, "shares_within_0.3_eV_of_the_conduction_band_bottom_percent": {"As 4s": 26, "O 2p": 18, "As 4p": 1, "Mn 3d": 1, "the rest": 55}, "shares_of_the_highest_filled_state_percent": {"Mn 3d": 52, "O 2p": 43, "As 4p": 1, "the rest": 3}, "shares_of_the_lowest_empty_state_percent": {"As 4s": 25, "O 2p": 15, "As 4p": 1, "the rest": 59}}, "structure": {"cell": {"a": 7.269, "b": 8.67, "c": 9.561, "beta": 116.77}, "sites": [["Mg", "4e", 0.2413, 0.0632, 0.122], ["Mn", "4e", 0.2587, 0.0556, 0.6253], ["As", "4e", 0.0225, 0.7387, 0.7151], ["As", "4e", 0.4793, 0.7449, 0.0393], ["O", "4e", 0.0048, 0.5814, 0.6087], ["O", "4e", 0.0354, 0.5985, 0.126], ["O", "4e", 0.1462, 0.2472, 0.71], ["O", "4e", 0.2486, 0.6964, 0.8807], ["O", "4e", 0.3561, 0.2461, 0.0393], ["O", "4e", 0.4571, 0.5921, 0.6226], ["O", "4e", 0.4933, 0.0876, 0.3507]], "relaxed_in": "r²SCAN+U (U = 1.7 eV on Mn)", "starting_structure": "a calculated one from the Alexandria database"}, "ground_state": {"method": "r²SCAN+U", "program": "our DFT code", "energy_above_hull_meV_per_atom": 0, "magnetic_order": "antiferromagnetic"}, "notes_on_the_results": {"notes": ["The rest of the states lies in shells that aren't named, such as most elements' outer s, or in no orbital, as between the atoms. At the conduction-band bottom it is so large that the named shells are a poor description. Most metals' empty p shells aren't projected on, so their neighbours' counts and shares take in part of that weight."]}, "run_times": {"this_property": ["Our DFT code, r²SCAN+U single point with density of states (44 atoms, 36 k-points, 392-point k-mesh for the density of states, spin-polarised): 15 min on 16 vCPUs (Intel Xeon)."]}}